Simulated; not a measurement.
{"formula": "Zr5Rh3", "space_group": "P6_3/mcm", "property": "electric field gradients and quadrupole couplings", "method": {"name": "r²SCAN", "program": "dft", "known_error": "In our tests on 74 crystals, 83 quadrupole couplings of various elements lay typically 10% from the measured ones, and within 25% four times in five, though small ones can be far off."}, "notes": ["The gradients are for atoms at rest. Vzz is the tensor's principal value of largest size. A coupling is the size of eQVzz/h, for the isotope's tabulated quadrupole moment Q (Stone, IAEA, INDC(NDS)-0833, 2021). A site's number counts its element's sites in the structure's order."], "caution": "Some of these results are doubtful; see the notes after them.", "structure": {"cell": {"a": 8.017, "c": 5.527}, "sites": [["Zr", "4d", "1/3", "2/3", 0], ["Zr", "6g", 0.2407, 0, 0.25], ["Rh", "6g", 0.604, 0, 0.25]], "relaxed_in": "r²SCAN", "starting_structure": "a calculated one, made by putting other elements into a structure from the Materials Project or the Crystallography Open Database and relaxing it with the learned potential PET-OMat"}, "values": {"sites": {"Zr1": {"Vzz_1e21_V_per_m2": 10.8, "asymmetry": 0.0, "Vzz_axis": "along c (towards a neighbouring Zr)", "isotope": "91Zr", "quadrupole_coupling_size_MHz": 45.9, "highest_NQR_line_MHz": 13.8}, "Zr2": {"Vzz_1e21_V_per_m2": -2.44, "asymmetry": 0.32, "Vzz_axis": "at right angles to c (towards a neighbouring Rh)", "isotope": "91Zr", "quadrupole_coupling_size_MHz": 10.4, "highest_NQR_line_MHz": 3.06}, "Rh": {"Vzz_1e21_V_per_m2": -3.18, "asymmetry": 0.22}}}, "ground_state": {"method": "r²SCAN", "program": "dft", "energy_above_hull_meV_per_atom": 19, "magnetic_order": "none"}, "notes_on_the_results": {"notes": ["At Rh, a coarser mesh of k-points may change the gradient by up to a quarter, or by 0.04 × 10²¹ V/m² where it is small."]}, "run_times": {"this_property": ["r²SCAN single point with electric field gradients (16 atoms, 768 k-points): 16 s on 16 vCPUs (AMD EPYC).", "r²SCAN single point with electric field gradients (16 atoms, 324 k-points): 23 s on 4 vCPUs (AMD EPYC).", "Together these used 5.8 vCPU-minutes."]}}